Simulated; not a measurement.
{"formula": "Sb2S3", "space_group": "Pnma", "property": "an insulator's quasiparticle gap, with spin–orbit coupling", "method": {"name": "G₀W₀ with spin–orbit coupling, starting from the crystal as relaxed in r²SCAN+rVV10", "program": "dft", "run_in": "G₀W₀ with spin–orbit coupling", "as_run": ["G₀W₀ from r²SCAN, by the DFT code, on the structure that r²SCAN+rVV10 relaxed in the DFT code, with the screening's full dependence on frequency and without phonons. Each band edge is then moved as spin–orbit coupling moves it in r²SCAN."], "by_quantity": ["band gap, least direct gap: G₀W₀ from r²SCAN, plus r²SCAN's shift by spin–orbit coupling"], "in_general": "One step of many-body perturbation theory corrects the band edges, usually r²SCAN's. With elements beyond Ni, each then moves as spin–orbit coupling moves it in r²SCAN. Excitons and phonons are left out. On 23 heavy-atom crystals it missed measured gaps by 0.2 eV on average and 0.9 at worst, mostly too wide. Beyond those, CsF's was 0.8 too narrow. Copper's filled d levels make gaps about 1 eV too narrow, probably partly because our basis is incomplete. The DFT code calculates the quasiparticle levels, and r²SCAN's with and without the coupling. Our own scripts extrapolate the first in plane waves and k-points, interpolate them onto the crystal's denser bands, and add the coupling's effect.", "caveats": ["No parameter was fitted to measurement, but r²SCAN is G₀W₀'s usual start here because it came nearest to measured gaps in tests, which may have included this crystal."]}, "notes": ["G₀W₀ from r²SCAN, by the DFT code, on the structure that r²SCAN+rVV10 relaxed in the DFT code, with the screening's full dependence on frequency and without phonons. Each band edge is then moved as spin–orbit coupling moves it in r²SCAN."], "caution": "Some of these results are doubtful; see the notes after them.", "values": {"band_gap_by_G₀W₀_plus_r²SCAN's_shift_by_spin–orbit_coupling_in_eV": 1.85, "least_direct_gap_by_G₀W₀_plus_r²SCAN's_shift_by_spin–orbit_coupling_in_eV": 1.93, "excess_of_the_least_direct_gap_over_the_band_gap_by_G₀W₀_plus_r²SCAN's_shift_by_spin–orbit_coupling_in_eV": 0.07}, "structure": {"cell": {"a": 11.479, "b": 3.842, "c": 11.214}, "sites": [["Sb", "4c", 0.0289, 0.25, 0.1732], ["Sb", "4c", 0.3526, 0.25, 0.965], ["S", "4c", 0.0496, 0.25, 0.6223], ["S", "4c", 0.2046, 0.25, 0.3091], ["S", "4c", 0.376, 0.25, 0.5608]], "relaxed_in": "r²SCAN+rVV10", "starting_structure": "a measured one from the Crystallography Open Database"}, "notes_on_the_results": {"notes": ["Band gap in G₀W₀, with spin–orbit coupling: 1.85 eV, indirect, from Γ to a point near k = (0, 0, 0.36). At their nearest, the two edges' k-points lie 0.20 Å⁻¹ apart. The least direct gap is 1.93 eV, at Γ. Here k is in the reciprocal axes of the conventional cell. Without the coupling the band gap is 1.92 eV. The steps and the error that follow are of that gap.", "In r²SCAN without rVV10, G₀W₀'s two edge states lie 1.50 eV apart. With bare exact exchange in place of r²SCAN's exchange and correlation they would lie 6.1 eV apart, so screening takes back 4.2 eV. The quasiparticles' weights Z are 0.76 at the top and 0.78 at the bottom.", "Convergence: 12 k-points, with the screening and the empty bands cut off at 100 eV, give an unconverged 1.76 eV. Extrapolating the mesh, from 4 and 12 points, changes that by +0.01 eV. Extrapolating the basis, by runs with harder PAW files and cutoffs of up to 260 eV on a coarser mesh, and by a remainder that is fitted to higher cutoffs in small cells, changes it by +0.15 eV. An edge lies between the mesh's points, where the correction is interpolated. The numerical error is about ±0.07 eV, mostly from the basis."], "on_the_method": {"caveats": ["An edge lies between the mesh's points, where the correction is interpolated. The numerical error is about ±0.07 eV, mostly from the basis."], "uncertainty_of_the_calculation": {"band gap": "0.07 eV"}}}, "run_times": {"this_calculation": ["G₀W₀@r²SCAN quasiparticle energies with their ground state, 3 runs (20 atoms): from 2.9 min (2 k-points, 1,219 bands, 100 eV screening cutoff) to 19 min (2 k-points, 1,328 bands, 105 eV screening cutoff) on 4 vCPUs (Intel Xeon), summing to 28 min.", "G₀W₀@r²SCAN quasiparticle energies with their ground state, 2 runs (20 atoms): 6.3 min (2 k-points, 2,500 bands, 165 eV screening cutoff) and 11 min (12 k-points, 1,219 bands, 100 eV screening cutoff) on 16 vCPUs (Intel Xeon).", "G₀W₀@r²SCAN quasiparticle energies with their ground state (20 atoms, 2 k-points, 4,828 bands, 260 eV screening cutoff): 16 min on 60 vCPUs (AMD EPYC).", "r²SCAN+rVV10 single point with band energies, 2 runs (20 atoms, 20 k-points): 15 s (bands at 2 k-points) and 17 s (bands at 4 k-points) on 4 vCPUs (Intel Xeon).", "r²SCAN single point, 2 runs (20 atoms): 14 s (20 k-points) and 20 s (90 k-points) on 4 vCPUs.", "r²SCAN single point with band energies (20 atoms, 20 k-points, bands at 59 k-points): 15 s on 16 vCPUs (Intel Xeon).", "r²SCAN single point with band energies, 5 runs (20 atoms, 20 k-points): from 10 s (bands at 2 k-points) to 27 s (bands at 16 k-points) on 4 vCPUs (Intel Xeon), summing to 99 s.", "r²SCAN+SOC single point with band energies (20 atoms, 20 k-points, with a search for the band edges over many further k-points): 31 min on 16 vCPUs (Intel Xeon).", "Together these used 31 vCPU-hours."]}}